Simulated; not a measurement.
{"formula": "K6MnF8", "space_group": "Fm-3m", "property": "a calculation that gave no result", "of": {"calculation": "magnetocrystalline anisotropy", "settings": {"functional": "r2SCAN", "self-consistent": false}}, "method": {"name": "magnetocrystalline anisotropy, for the crystal as relaxed in r²SCAN+U (U = 1.7 eV on Mn)", "program": "dft"}, "notes": ["The remaining notes are on the crystal's structure and ground state.", "In our tests on five chlorides and bromides, the gap in r²SCAN with a U was up to 1.5 eV too narrow. We have tested no fluoride, whose gap may be several eV too narrow.", "r²SCAN+U can choose the wrong magnetic order, or give one to a crystal that really has none."], "caution": "The crystal's structure or ground state is in some doubt; see the notes after the results.", "structure": {"cell": {"a": 10.476}, "sites": [["K", "24d", 0, 0.25, 0.25], ["Mn", "4a", 0, 0, 0], ["F", "8c", 0.25, 0.25, 0.25], ["F", "24e", 0.2053, 0, 0]], "relaxed_in": "r²SCAN+U (U = 1.7 eV on Mn)", "starting_structure": "a calculated one, made by putting other elements into a structure from the Materials Project or the Crystallography Open Database and relaxing it with the learned potential PET-OMat"}, "ground_state": {"method": "r²SCAN+U", "program": "dft", "energy_above_hull_meV_per_atom": 14, "magnetic_order": "ferromagnetic", "kind_of_order_is_decided_in_this_method": false}, "notes_on_the_results": {"notes": ["It gave no orbital moments. Spin–orbit coupling is added to the collinear state by second variation. In r²SCAN the spin moments within atomic spheres are Mn 4.27, F2 0.03 μB. This calculation leaves out the U, so its moments and gap differ from the ground state's. The net spin moment gives μ₀M = 0.20 T. Without spin–orbit coupling, and on a rough k-mesh, the gap is about 2.8 eV. The crystal and its order are cubic, so to second order in the coupling no direction is favoured. The fourth-order constant that is left isn't calculated. Orbital moments within atomic spheres are all under 0.002 μB. The finest k-mesh has 27 points, with 160 empty bands and a smearing of 0.05 eV.", "The remaining notes are on the crystal's structure and ground state.", "The magnetic order is undecided, since the lowest states are too close to rank with confidence. The spins lie 7.4 Å or more apart and hardly couple, so they would be paramagnetic at all but the lowest temperatures.", "The gap depends on the order: in r²SCAN+U and on the same k-points, another state, with opposed spins and no net moment, has a gap that is 0.08 eV wider."]}, "run_times": {"this_calculation": ["r²SCAN single point with force-theorem magnetic anisotropy (15 atoms, 3×3×3 k-mesh, spin-polarised): 48 s on 4 vCPUs (Intel Xeon)."]}}